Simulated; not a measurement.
{"formula": "Fe5Al8", "space_group": "I-43m", "property": "shifts of the vibrations at Γ with pressure", "method": {"name": "harmonic modes at Γ, from force constants by displacements in r²SCAN, in cells with 2% less and more volume, with the shape and atoms relaxed, in the same magnetic order", "program": "The DFT code, with our own scripts for the modes and their slopes", "known_error": "In our only test on a metal, Sb, the slope was nearly twice the measured one, while in 14 insulators without moments, half of 62 measured slopes, all under 10 cm⁻¹ per GPa, were met within 0.4."}, "notes": ["A Grüneisen parameter is −d ln ν/d ln V, and a slope is that times the frequency over the bulk modulus, both at zero pressure and 0 K.", "Under 50 cm⁻¹ neither a Grüneisen parameter nor a slope counts as a value, since a small error in the forces can change them much.", "In our tests, two codes' Grüneisen parameters differed by up to 0.15 for lines above 170 cm⁻¹, and mostly by up to 0.4 for those from 90 to 150, and none under 90 was compared. For a line near 90 cm⁻¹ that pressure softens fast, they were −5.9 and −4.4.", "The k-points can move a metal's low modes far: in our tests a denser mesh raised one by half in one metal, and made a large imaginary one real in another.", "The remaining notes are on the crystal's structure and ground state.", "r²SCAN puts the magnetic metals Cr, Fe and Co too low in energy beside many of their compounds, so one that has been made can seem unstable, most of all where that element is among its competing phases.", "r²SCAN can give a metal moments that are too large, or that the real one lacks, and can choose the wrong order."], "caution": "Some of these results are doubtful; see the notes after them.", "structure": {"cell": {"a": 8.81}, "sites": [["Fe", "8c", 0.1688, 0.1688, 0.1688], ["Fe", "12e", 0.3593, 0, 0], ["Al", "8c", 0.3944, 0.3944, 0.3944], ["Al", "24g", 0.1893, 0.1893, 0.4621]], "relaxed_in": "r²SCAN", "starting_structure": "a calculated one from the Materials Project"}, "values": {"highest_mode_slope_cm-1_per_GPa": 4.0, "highest_mode_gruneisen_parameter": 1.24, "least_gruneisen_parameter_of_modes_from_50_cm-1": 1.24, "modes": [{"frequency_cm-1": 33, "symmetry": "A2", "allowed_in": "neither Raman nor infrared", "gruneisen_parameter": null, "slope_cm-1_per_GPa": null, "kinetic_energy_and_motion": "Al 100%"}, {"frequency_cm-1": 66, "symmetry": "T2", "allowed_in": "Raman and infrared", "gruneisen_parameter": 2.5, "slope_cm-1_per_GPa": 1.3, "kinetic_energy_and_motion": "Al 95%"}, {"frequency_cm-1": 146, "symmetry": "T1", "allowed_in": "neither Raman nor infrared", "gruneisen_parameter": 1.8, "slope_cm-1_per_GPa": 1.9, "kinetic_energy_and_motion": "Al 74%, Fe 26%"}, {"frequency_cm-1": 157, "symmetry": "T1", "allowed_in": "neither Raman nor infrared", "gruneisen_parameter": 1.9, "slope_cm-1_per_GPa": 2.3, "kinetic_energy_and_motion": "Fe 78%, Al 22%"}, {"frequency_cm-1": 159, "symmetry": "A1", "allowed_in": "Raman", "gruneisen_parameter": 1.6, "slope_cm-1_per_GPa": 1.9, "kinetic_energy_and_motion": "Al 86%"}, {"frequency_cm-1": 164, "symmetry": "T1", "allowed_in": "neither Raman nor infrared", "gruneisen_parameter": 1.7, "slope_cm-1_per_GPa": 2.1, "kinetic_energy_and_motion": "Fe 75%, Al 25%"}, {"frequency_cm-1": 168, "symmetry": "T2", "allowed_in": "Raman and infrared", "gruneisen_parameter": 1.7, "slope_cm-1_per_GPa": 2.1, "kinetic_energy_and_motion": "Fe 90%"}, {"frequency_cm-1": 176, "symmetry": "E", "allowed_in": "Raman", "gruneisen_parameter": 1.72, "slope_cm-1_per_GPa": 2.3, "kinetic_energy_and_motion": "Fe 57%, Al 43%"}, {"frequency_cm-1": 176, "symmetry": "T2", "allowed_in": "Raman and infrared", "gruneisen_parameter": 1.38, "slope_cm-1_per_GPa": 1.8, "kinetic_energy_and_motion": "Fe 92%"}, {"frequency_cm-1": 193, "symmetry": "T2", "allowed_in": "Raman and infrared", "gruneisen_parameter": 1.44, "slope_cm-1_per_GPa": 2.1, "kinetic_energy_and_motion": "Fe 77%, Al 23%"}, {"frequency_cm-1": 193, "symmetry": "E", "allowed_in": "Raman", "gruneisen_parameter": 1.59, "slope_cm-1_per_GPa": 2.3, "kinetic_energy_and_motion": "Fe 78%, Al 22%"}, {"frequency_cm-1": 205, "symmetry": "T1", "allowed_in": "neither Raman nor infrared", "gruneisen_parameter": 2.24, "slope_cm-1_per_GPa": 3.5, "kinetic_energy_and_motion": "Fe 90%"}, {"frequency_cm-1": 206, "symmetry": "T2", "allowed_in": "Raman and infrared", "gruneisen_parameter": 1.9, "slope_cm-1_per_GPa": 3.0, "kinetic_energy_and_motion": "Fe 87%"}, {"frequency_cm-1": 224, "symmetry": "A1", "allowed_in": "Raman", "gruneisen_parameter": 1.67, "slope_cm-1_per_GPa": 2.8, "kinetic_energy_and_motion": "Fe 85%, Al 15%"}, {"frequency_cm-1": 238, "symmetry": "T2", "allowed_in": "Raman and infrared", "gruneisen_parameter": 1.51, "slope_cm-1_per_GPa": 2.7, "kinetic_energy_and_motion": "Al 60%, Fe 40%"}, {"frequency_cm-1": 255, "symmetry": "E", "allowed_in": "Raman", "gruneisen_parameter": 2.0, "slope_cm-1_per_GPa": 3.9, "kinetic_energy_and_motion": "Fe 52%, Al 48%"}, {"frequency_cm-1": 259, "symmetry": "T2", "allowed_in": "Raman and infrared", "gruneisen_parameter": 1.54, "slope_cm-1_per_GPa": 3.0, "kinetic_energy_and_motion": "Al 72%, Fe 28%"}, {"frequency_cm-1": 265, "symmetry": "T1", "allowed_in": "neither Raman nor infrared", "gruneisen_parameter": 1.58, "slope_cm-1_per_GPa": 3.2, "kinetic_energy_and_motion": "Al 79%, Fe 21%"}, {"frequency_cm-1": 268, "symmetry": "A1", "allowed_in": "Raman", "gruneisen_parameter": 1.44, "slope_cm-1_per_GPa": 2.9, "kinetic_energy_and_motion": "Fe 80%, Al 20%"}, {"frequency_cm-1": 288, "symmetry": "A1", "allowed_in": "Raman", "gruneisen_parameter": 1.65, "slope_cm-1_per_GPa": 3.6, "kinetic_energy_and_motion": "Al 78%, Fe 22%"}, {"frequency_cm-1": 335, "symmetry": "T1", "allowed_in": "neither Raman nor infrared", "gruneisen_parameter": 1.52, "slope_cm-1_per_GPa": 3.9, "kinetic_energy_and_motion": "Al 97%"}, {"frequency_cm-1": 337, "symmetry": "T2", "allowed_in": "Raman and infrared", "gruneisen_parameter": 1.57, "slope_cm-1_per_GPa": 4.0, "kinetic_energy_and_motion": "Al 93%"}, {"frequency_cm-1": 348, "symmetry": "E", "allowed_in": "Raman", "gruneisen_parameter": 1.51, "slope_cm-1_per_GPa": 4.0, "kinetic_energy_and_motion": "Al 96%"}, {"frequency_cm-1": 364, "symmetry": "T1", "allowed_in": "neither Raman nor infrared", "gruneisen_parameter": 1.55, "slope_cm-1_per_GPa": 4.3, "kinetic_energy_and_motion": "Al 98%"}, {"frequency_cm-1": 370, "symmetry": "T1", "allowed_in": "neither Raman nor infrared", "gruneisen_parameter": 1.59, "slope_cm-1_per_GPa": 4.5, "kinetic_energy_and_motion": "Al 96%"}, {"frequency_cm-1": 378, "symmetry": "T2", "allowed_in": "Raman and infrared", "gruneisen_parameter": 1.5, "slope_cm-1_per_GPa": 4.3, "kinetic_energy_and_motion": "Al 96%"}, {"frequency_cm-1": 380, "symmetry": "E", "allowed_in": "Raman", "gruneisen_parameter": 1.58, "slope_cm-1_per_GPa": 4.6, "kinetic_energy_and_motion": "Al 98%"}, {"frequency_cm-1": 389, "symmetry": "T2", "allowed_in": "Raman and infrared", "gruneisen_parameter": 1.59, "slope_cm-1_per_GPa": 4.7, "kinetic_energy_and_motion": "Al 94%"}, {"frequency_cm-1": 403, "symmetry": "T2", "allowed_in": "Raman and infrared", "gruneisen_parameter": 1.41, "slope_cm-1_per_GPa": 4.3, "kinetic_energy_and_motion": "Al 93%"}, {"frequency_cm-1": 403, "symmetry": "E", "allowed_in": "Raman", "gruneisen_parameter": 1.54, "slope_cm-1_per_GPa": 4.7, "kinetic_energy_and_motion": "Al 93%"}, {"frequency_cm-1": 427, "symmetry": "A1", "allowed_in": "Raman", "gruneisen_parameter": 1.24, "slope_cm-1_per_GPa": 4.0, "kinetic_energy_and_motion": "Al 100%"}], "bulk_modulus_GPa": 132}, "ground_state": {"method": "r²SCAN", "program": "dft", "energy_above_hull_meV_per_atom": 44, "magnetic_order": "antiferromagnetic"}, "notes_on_the_results": {"notes": ["If it's really a metal, free electrons largely hide the infrared lines.", "A separate calculation of its harmonic spectrum, by frozen waves, found no imaginary mode at its own wavevectors."]}, "run_times": {"this_property": ["r²SCAN relaxation in a fixed cell, 3 runs (52 atoms, 128 k-points, spin-polarised): from 64 s (1 step) to 2.0 min (4 steps) on 16 vCPUs (AMD EPYC), summing to 4.9 min.", "r²SCAN finite-difference Γ-point phonons with their ground state, 3 runs (52 atoms, 128 k-points, spin-polarised): 2.2 to 2.7 h each on 16 vCPUs (AMD EPYC), summing to 7.3 h.", "Together these used 118 vCPU-hours."]}}